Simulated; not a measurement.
{"formula": "NiIBr", "space_group": "P6_3mc", "property": "band gap", "method": {"name": "HSE06, without phonons or spin–orbit coupling, but for the values that name the coupling", "program": "dft", "known_error": "In our tests on 44 magnetic insulators of 3d metals, HSE06 missed the measured gap, mostly an edge of absorption, by 0.7 eV on average, and was usually too wide."}, "notes": ["HSE06's band edges were sought on its k-mesh, at points where the ground state's bands lie at or near their edges, and where its own levels pointed to a narrower gap. So a place that symmetry doesn't fix is usually taken from those bands, and is only rough.", "That is with the moments along c, and is only an estimate, since a magnet's band edges may be other states in the two methods.", "Coordinates of k are in the reciprocal axes of the conventional cell.", "The remaining notes are on the crystal's structure and ground state.", "A non-collinear magnetic order, of which none was calculated, may be lower.", "r²SCAN+U+rVV10 can choose the wrong magnetic order, or give one to a crystal that really has none."], "values": {"band_gap_eV": 2.38, "gap_type": "indirect", "valence_top_at": "A", "conduction_bottom_at": "near k = (0.25, 0.25, 0.11)", "least_direct_gap_eV": 2.67, "least_direct_gap_at": "near k = (0.17, 0, 0.33)", "band_gap_with_spin_orbit_eV": 1.99, "sizes_of_the_largest_moments_within_atomic_spheres_μB": {"Ni": 1.59, "I": 0.17, "Br": 0.13}}, "structure": {"cell": {"a": 3.819, "c": 12.698}, "sites": [["Ni", "2b", "1/3", "2/3", 0], ["I", "2a", 0, 0, 0.1247], ["Br", "2b", "1/3", "2/3", 0.3905]], "relaxed_in": "r²SCAN+U+rVV10 (U = 2.4 eV on Ni)", "starting_structure": "a calculated one, made by putting other elements into a structure from the Materials Project or the Crystallography Open Database and relaxing it with the learned potential PET-OMat"}, "ground_state": {"method": "r²SCAN+U+rVV10", "program": "dft", "energy_above_hull_meV_per_atom": 26, "band_gap_eV": 1.61, "band_gap_with_spin_orbit_eV": 1.22, "magnetic_order": "antiferromagnetic"}, "notes_on_the_results": {"notes": ["The gap with spin–orbit coupling is HSE06's, less the 0.39 eV that the coupling takes from the gap in r²SCAN+U+rVV10 on this structure.", "The remaining notes are on the crystal's structure and ground state.", "The crystal's relaxation began in space group Cmc2_1 with 6 atoms in the primitive cell, and ended within 0.03 Å of the higher symmetry of space group P6_3mc."]}, "run_times": {"this_property": ["HSE06 single point with band energies (6 atoms, 60 k-points, bands at 9 k-points, spin-polarised): 2.1 min on 16 vCPUs (Intel Xeon)."]}}